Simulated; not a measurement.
{"formula": "PdPt4", "space_group": "Immm", "property": "band gap", "method": {"name": "HSE06, without phonons or spin–orbit coupling", "program": "dft", "known_error": "In our tests HSE06 closed several narrow gaps, of up to 0.3 eV, and an optical one of 0.75 eV. A zero can also be false where the real crystal has a lower symmetry."}, "caution": "The crystal's structure or ground state is in some doubt; see the notes after the results.", "structure": {"cell": {"a": 2.776, "b": 3.945, "c": 13.893}, "sites": [["Pd", "2a", 0, 0, 0], ["Pt", "4i", 0, 0, 0.2002], ["Pt", "4i", 0, 0, 0.4007]], "relaxed_in": "r²SCAN", "starting_structure": "a calculated one from the Alexandria database"}, "values": {"band_gap_eV": 0.0}, "ground_state": {"method": "r²SCAN", "program": "dft", "energy_above_hull_meV_per_atom": 6, "band_gap_eV": 0.0, "magnetic_order": "ferromagnetic", "kind_of_order_is_decided_in_this_method": false}, "notes_on_the_results": {"notes": ["Neither spin has a gap at the Fermi level in HSE06.", "The remaining notes are on the crystal's structure and ground state.", "The magnetic order is undecided, since the lowest states are too close to rank with confidence. DFT often gives a metal weak moments that the real one lacks, so this one's may not be real.", "The ground state leaves out spin–orbit coupling, which is strong on Pt, and can change or remove the moments, and with them the order and any gap."]}, "run_times": {"this_property": ["HSE06 single point with band energies (5 atoms, 200 k-points, bands at 11 k-points, spin-polarised): 5.4 min on 16 vCPUs (AMD EPYC).", "HSE06 single point (5 atoms, 200 k-points, spin-polarised): 58 s on 16 vCPUs (AMD EPYC).", "Together these used 1.7 vCPU-hours."]}}